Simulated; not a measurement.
{"reaction": "[AsCl₃(H₂O)] + Cl⁻ ⇌ [AsCl₄]⁻ + H₂O", "what": "Binding of Cl⁻, to give As(III) with 4 × chloride, at a net charge of −1", "ligand": {"name": "chloride", "as_a_neutral_molecule": "HCl", "SMILES_without_its_movable_protons,_and_with_its_donors_numbered": "[Cl-:1]"}, "about": "An equilibrium in water at 25 °C and infinite dilution, of the sort that decides what wet etches, cleans and polishes dissolve and keep in solution. A complex here has one central atom, and is given in its lowest form found, with whatever number of bound waters that has. Ions and ligands are crossed to fill series, so many of these species would really precipitate, polymerise or react further, or form too slowly to be seen, and none of that is considered.", "series": ["Binding of Cl⁻, to give M(III) with 4 × chloride, at a net charge of −1", "Binding of L, with a charge of −1, to give As(III) with 4 × L, at a net charge of −1", "Binding of Cl⁻, to give As(III) with n × chloride, at a net charge of +3 − n"], "method": {"solvent": "There are two models of the water, both inside a continuum. The fuller one gives each solute 12 explicit outer waters, beyond any that are bound to its centre. The other has no outer waters. The continuum has no hydrogen bonds, and hydrates small or highly charged ions too weakly, so without outer waters a reaction that neutralises charge is often too favourable by many powers of ten.", "structures": "The learned potential OrbMol-v2, with a cheap continuum and corrections from DFT, searched the number of bound waters, the donors, the protons' places, the shape and the conformation. The lowest forms were then relaxed in B3LYP-D4 by PySCF, in C-PCM water with SMD's radii, with def2-SVP on H to F, def2-TZVP on heavier atoms (less the main groups' f functions), and diffuse functions on N, chalcogens and halogens. They were ranked by their free energy in ωB97M-V, the main method, less 8 kJ/mol for each bound water, which is our estimate of its gain from outer waters. The lowest was given outer waters, as were any close second and any likely form with one or two more bound waters, which may last only among outer ones. The lowest of those was then taken, by that method and the potential's vibrations, or by DFT's own where those were in doubt. It's used in every method. The model with no outer waters uses the form from which that cluster was begun, which needn't be its own lowest. Except under its clusters, a species is described below as it is with no outer waters.", "outer_waters": "The learned potential searched about 250 arrangements of the outer waters on that form, and B3LYP-D4 relaxed the whole of the likeliest cluster in which the solute keeps its protons and ligands. Its vibrations are from one-sided differences of DFT's forces, less the potential's estimate of their anharmonic error. A solute X has the chemical potential of X(H₂O)₁₂, less that of (H₂O)₁₂ at a twelfth of the liquid's concentration. One minimum so stands for the liquid's many arrangements. Bound waters may come off as it relaxes, which leaves more than 12 outer ones, and those further ones are subtracted at water's own chemical potential. The solute's conformation isn't searched again among the waters, so it may keep an inner hydrogen bond that they would really open. A free ligand, or an ion with only water's ligands, usually has the mean of two or three independent searches. Any CCSD(T) value with outer waters is ωB97M-V's, plus what CCSD(T) changes in the reaction without them, in which each proton is for this counted as H₃O⁺ less H₂O. There is none if a species has another form among the waters.", "free_energies": "All methods share the terms for nuclear motion: a rigid rotor with B3LYP-D4's unscaled harmonic vibrations, from differences of its forces, with Grimme's free-rotor entropy for modes under about 100 cm⁻¹. Small imaginary wavenumbers, which waters' nearly free turns often give, count as real. The terms include the spin's multiplicity and the symmetry number, which for a complex and its clusters is that of its donors on the nearest ideal polyhedron, halved if it's chiral and its ligand isn't. A linear complex has the whole molecule's, if that is larger. Other forms, conformers and orbital degeneracy aren't counted. Solutes are at 1 mol/L, and water is the pure liquid.", "energies": "Final energies are single points by PySCF, in the def2-TZVPD basis with density fitting, in SMD's continuum of water at 25 °C, with SMD18's radii for Br and I and at least 2 Å for each metal. Elements past Kr have def2's scalar-relativistic core potentials, and there is no other relativity, no spin–orbit coupling and no counterpoise correction. The second continuum is C-PCM, with 1.2 times the van der Waals radii (1.32 Å for H, and at least 2.4 Å for metals) and no surface tensions. The values in a vacuum are on the same structures. There most ions with two or more negative charges don't bind their last electrons, which only the basis holds in. CCSD(T) is a composite estimate of its basis limit in a vacuum, with ωB97M-V's solvation energy added: Hartree–Fock in quadruple zeta, MP2's correlation extrapolated from triple and quadruple zeta (both by PySCF), and Psi4's DLPNO-CCSD(T) less its local MP2 in triple zeta, with its normal cut-offs, but for a tight one on pairs and looser ones on triples. The bases are jun-cc-pV(n+d)Z for H, B to F and Al to Cl, cc-pwCVnZ for the d block, and aug-cc-pwCVnZ less its highest diffuse shell for the heavier p block, with core potentials from Cu on. The d block's outer cores and the heavier p block's d shells are correlated, and other cores are frozen. On 14 small reactions of ours, the local approximation was 0.014 eV (0.6% of their mean size) from canonical CCSD(T) on average, and at most 0.04 eV (3%), and bound every complex a little too weakly.", "water": "With outer waters, a water molecule's chemical potential is the step from (H₂O)₁₂ to (H₂O)₁₃, by the means of about 16 searches of each. Without them, it's that of one molecule in the continuum, at 55.34 mol/L.", "properties": "Charges, spins and Wiberg's bond orders are of ωB97M-V's orbitals in SMD, in intrinsic atomic orbitals that are built on the free atoms' Hartree–Fock orbitals. The frontier levels are that calculation's too, where the lowest empty one is often a diffuse state, and the dipole is about the centre of mass.", "tests": "Of 464 species that were searched again with twice the starts, 13 came out over 14 kJ/mol lower with outer waters, which is 2.5 powers of ten in a constant, and 13 as much higher. The largest fall was 25 kJ/mol. Of 925 searches of outer waters on ions that had several, 1 ended over 25 kJ/mol above their middle one, or the lower of two. Such a stray is left out, but wouldn't be noticed in a complex with a ligand, which nearly always has only one. In 189 reactions with no outer waters, ωB97M-V/def2-QZVPPD was 2.9 kJ/mol from the main method on average (4.2% of their free energies' mean size). In 189 reactions with no outer waters, ωB97M-V by Psi4 was 0.9 kJ/mol from the main method on average (1.3% of their free energies' mean size).", "runs": "The runs below include those on rival forms, whose warnings needn't apply to the forms that are used."}, "doubts": ["Some of these results are doubtful; see the notes after them."], "results": [{"model": "with 12 outer waters", "equation": "[AsCl₃(H₂O)] + Cl⁻ ⇌ [AsCl₄]⁻ + H₂O", "known_error": "Against 553 binding constants that were measured, or follow from measured constants, ωB97M-V's values with 12 outer waters were 2.5 powers of ten off on average (50% of their mean size), with a mean error of +1.8. The other methods' average misses were: PBE0-D3(BJ) 3.3, r²SCAN-D4 2.9, CCSD(T) 2.5 (on 131). Between like-charged cases that differ only in the ion or the ligand, the 2741 changes were off by 67% of their measured mean size, and 92% of the 1754 of a power of ten or more had the right sign. Within one oxidation state, the 2708 changes were off by 67% of their measured mean size, and 92% of the 1736 of a power of ten or more had the right sign. The check of ωB97M-V, whose marks were 2 powers of ten, 50% and 85%, was missed. For the 270 with a ligand that we class, like this one, as binding by one donor, the mean error was +0.3, with a standard deviation of 1.9. For the 16 with this case's charges, the mean error was −0.1, with a standard deviation of 2.0. For the 39 with this ligand, the mean error was −1.0, with a standard deviation of 2.0. Too few have this ion to give an error for those.", "scatter": "Independent searches of one solute's outer waters scatter by about 6 kJ/mol, which here is a standard deviation of about 1.5 in the value.", "log₁₀ K of binding": {"ωB97M-V": -1.1, "PBE0-D3(BJ)": -2.5, "r²SCAN-D4": -2.7}, "agreement": "The 3 methods agree in sign, and span 1.6, or 145% of ωB97M-V's value. They share the structures and the model of the water, whose errors aren't in that spread."}, {"model": "with no outer waters", "equation": "[AsCl₃] + Cl⁻ ⇌ [AsCl₄]⁻", "known_error": "Against 553 binding constants that were measured, or follow from measured constants, ωB97M-V's values with no outer waters were 9.3 powers of ten off on average (185% of their mean size), with a mean error of +9.3. The other methods' average misses were: PBE0-D3(BJ) 10.0, r²SCAN-D4 10.1, LC-ωPBE-D3(BJ) 10.4, CCSD(T) 9.1 (on 188). Between like-charged cases that differ only in the ion or the ligand, the 2741 changes were off by 121% of their measured mean size, and 93% of the 1754 of a power of ten or more had the right sign. Within one oxidation state, the 2708 changes were off by 120% of their measured mean size, and 93% of the 1736 of a power of ten or more had the right sign. The check of ωB97M-V, whose marks were 2 powers of ten, 50% and 85%, was missed. For the 270 with a ligand that we class, like this one, as binding by one donor, the mean error was +6.9, with a standard deviation of 5.1. For the 16 with this case's charges, the mean error was +8.7, with a standard deviation of 4.2. For the 39 with this ligand, the mean error was +8.3, with a standard deviation of 4.2. Too few have this ion to give an error for those.", "log₁₀ K of binding": {"ωB97M-V": 1.3, "PBE0-D3(BJ)": 3.1, "r²SCAN-D4": 3.9, "LC-ωPBE-D3(BJ)": 0.4, "CCSD(T)": 2.0}, "agreement": "The 5 methods agree in sign, and span 3.5, or 269% of ωB97M-V's value. They share the structures and the model of the water, whose errors aren't in that spread.", "in_another_continuum": {"ωB97M-V in C-PCM": 0.6}}], "free_energy's_parts_kJ_per_mol": {"ωB97M-V energy in a vacuum": -136.9, "ωB97M-V SMD solvation": 107.3, "B3LYP-D4 nuclear motion, with spin and symmetry": 22.4, "total with no outer waters": -7.3, "ωB97M-V change to the model with outer waters": 13.6, "total with 12 outer waters": 6.4}, "species": [{"species": "[AsCl₃]", "spin": "singlet", "coordination_number": 3, "shape": "trigonal pyramidal", "bonds_to_the_centre": [{"donor": "Cl", "B3LYP-D4_lengths_Å": [2.233, 2.233, 2.234], "ωB97M-V_bond_orders": [0.89, 0.89, 0.89]}], "ωB97M-V_charges_e": {"As": 0.95, "Cl, on average": -0.32}, "ωB97M-V_levels_eV": {"highest filled": -10.482, "lowest empty": 0.091}, "ωB97M-V_dipole_D": 3.59, "ωB97M-V_SMD_solvation_energy_kJ_per_mol": -26.7, "CCSD_T1_diagnostic": 0.0127, "B3LYP-D4_zero_point_energy_kJ_per_mol": 8.9, "B3LYP-D4_symmetric_stretch_of_the_bonds_to_the_centre_cm⁻¹": 369, "symmetry_number": 3, "searched": {"relaxations by the learned potential": 352, "constitutions ranked by DFT": 5, "forms that DFT began to relax": 6}, "other_forms": [{"form": "[AsCl₃(H₂O)]", "spin": "singlet", "shape": "seesaw", "donors": {"Cl": 3, "H₂O": 1}, "free_energy_above_it_with_no_outer_waters_kJ_per_mol": {"ωB97M-V": 11.1, "PBE0-D3(BJ)": 11.0, "r²SCAN-D4": 8.9, "LC-ωPBE-D3(BJ)": 14.0}}], "forms_compared_with_outer_waters": {"about": "Each is from its own search, and as DFT left it. Their free energies are by ωB97M-V and the learned potential's vibrations, and are unsure by about 10 kJ/mol. ", "forms": [{"form": "[AsCl₃(H₂O)]", "spin": "singlet", "shape": "seesaw", "donors": {"Cl": 3, "H₂O": 1}, "free_energy_kJ_per_mol": 0}, {"form": "[AsCl₃(H₂O)₂]", "spin": "singlet", "shape": "square pyramidal", "donors": {"Cl": 3, "H₂O": 2}, "free_energy_kJ_per_mol": 6}]}, "its_clusters_with_outer_waters": [{"its_form_in_this_cluster": {"form": "[AsCl₃(H₂O)]", "spin": "singlet", "shape": "seesaw", "donors": {"Cl": 3, "H₂O": 1}}, "hydrogen_bonds_given_to_the_outer_waters": 2, "hydrogen_bonds_taken_from_them": 1, "ωB97M-V_charge_on_them_e": 0.08, "B3LYP-D4_bonds_to_the_centre_Å": {"Cl": [2.242, 2.242, 2.327], "H₂O": [2.434]}, "ωB97M-V_chemical_potential_less_that_with_no_outer_waters_kJ_per_mol": 24.9}]}, {"species": "Cl⁻", "spin": "singlet", "ωB97M-V_most_negative_donor's_charge_e": -1.0, "ωB97M-V_levels_eV": {"highest filled": -8.9, "lowest empty": 2.17}, "ωB97M-V_dipole_D": 0.0, "ωB97M-V_SMD_solvation_energy_kJ_per_mol": -269.7, "CCSD_T1_diagnostic": 0.0066, "B3LYP-D4_zero_point_energy_kJ_per_mol": 0.0, "symmetry_number": 1, "its_clusters_with_outer_waters": [{"hydrogen_bonds_given_to_the_outer_waters": 0, "hydrogen_bonds_taken_from_them": 4, "ωB97M-V_charge_on_them_e": -0.25, "ωB97M-V_chemical_potential_less_that_with_no_outer_waters_kJ_per_mol": -32.2}, {"hydrogen_bonds_given_to_the_outer_waters": 0, "hydrogen_bonds_taken_from_them": 4, "ωB97M-V_charge_on_them_e": -0.27, "ωB97M-V_chemical_potential_less_that_with_no_outer_waters_kJ_per_mol": -30.5}, {"hydrogen_bonds_given_to_the_outer_waters": 0, "hydrogen_bonds_taken_from_them": 4, "ωB97M-V_charge_on_them_e": -0.26, "ωB97M-V_chemical_potential_less_that_with_no_outer_waters_kJ_per_mol": -31.9}]}, {"species": "[AsCl₄]⁻", "spin": "singlet", "coordination_number": 4, "shape": "distorted seesaw", "bonds_to_the_centre": [{"donor": "Cl", "B3LYP-D4_lengths_Å": [2.253, 2.253, 2.512, 2.516], "ωB97M-V_bond_orders": [0.87, 0.87, 0.49, 0.49]}], "ωB97M-V_charges_e": {"As": 0.92, "Cl, on average": -0.48}, "ωB97M-V_levels_eV": {"highest filled": -8.857, "lowest empty": 0.314}, "ωB97M-V_dipole_D": 0.71, "ωB97M-V_SMD_solvation_energy_kJ_per_mol": -189.2, "CCSD_T1_diagnostic": 0.0127, "B3LYP-D4_zero_point_energy_kJ_per_mol": 9.8, "symmetry_number": 2, "searched": {"relaxations by the learned potential": 352, "constitutions ranked by DFT": 4, "forms that DFT began to relax": 3}, "B3LYP-D4_harmonic_wavenumbers_cm⁻¹": "81 94 128 133 156 168 209 316 348", "B3LYP-D4_atoms_Å": "As 0.000 0.000 0.000; Cl 0.198 -1.518 1.653; Cl -2.314 -0.796 -0.582; Cl 2.370 0.776 0.304; Cl -0.804 1.696 1.246", "its_clusters_with_outer_waters": [{"hydrogen_bonds_given_to_the_outer_waters": 0, "hydrogen_bonds_taken_from_them": 5, "ωB97M-V_charge_on_them_e": -0.23, "B3LYP-D4_bonds_to_the_centre_Å": {"Cl": [2.238, 2.238, 2.285, 3.01]}, "ωB97M-V_chemical_potential_less_that_with_no_outer_waters_kJ_per_mol": 7.0}], "the_first_cluster's_B3LYP-D4_atoms_Å": "As 0.000 0.000 0.000; Cl 0.821 -2.009 0.549; Cl 1.959 0.839 -0.822; Cl -2.619 -0.819 1.237; Cl -0.851 -0.571 -1.989; O 0.873 0.905 3.363; H 0.370 0.082 3.575; H 1.489 0.659 2.657; O -1.571 2.060 2.758; H -1.962 1.346 2.222; H -0.637 1.766 2.881; O -4.733 -1.327 -5.457; H -5.658 -1.597 -5.559; H -4.722 -0.777 -4.634; O -4.756 -0.009 3.543; H -4.201 -0.298 2.791; H -4.099 0.351 4.182; O -3.178 2.036 -0.230; H -2.959 1.160 0.147; H -2.790 2.666 0.396; O -4.581 0.209 -3.204; H -4.712 -0.298 -2.369; H -5.256 0.922 -3.144; O -5.200 -0.965 -0.740; H -4.401 -1.070 -0.188; H -5.560 -0.090 -0.457; O -5.908 1.644 -0.103; H -4.955 1.901 -0.099; H -6.208 1.735 0.835; O -6.550 1.803 2.566; H -5.915 1.149 2.959; H -7.430 1.465 2.787; O -2.594 0.914 5.032; H -2.228 1.486 4.312; H -2.580 1.451 5.839; O -0.902 -1.128 4.011; H -1.464 -0.526 4.543; H -1.386 -1.193 3.163; O -6.590 2.124 -2.716; H -6.455 2.056 -1.741; H -6.362 3.040 -2.936"}], "notes_on_the_results": {"doubts": ["[AsCl₄]⁻: Other clusters with outer waters were dropped as DFT relaxed them (in 1 attempt, a ligand came off the centre), so any that lasted may be untypical."]}, "run_times": ["a search by a learned potential (OrbMol-v2, with a cheap continuum), with single points by B3LYP-D4 in C-PCM water in PySCF, 3 runs (3 to 8 atoms): 18 to 48 s each on 8 vCPUs (AMD EPYC).", "relaxation of the likeliest forms by B3LYP-D4 in C-PCM water, in PySCF, 4 runs (3 to 7 atoms): 17 to 233 s each on 4 vCPUs (AMD EPYC, Intel Xeon).", "a search by a learned potential (OrbMol-v2, with a cheap continuum), with single points and forces by B3LYP-D4 in C-PCM water in PySCF, 2 runs (7 to 8 atoms): 57 to 64 s each on 8 vCPUs (AMD EPYC, Intel Xeon).", "vibrations by B3LYP-D4 in C-PCM water, in PySCF, 4 runs (3 to 7 atoms): 5 to 108 s each on 4 vCPUs (AMD EPYC, Intel Xeon).", "def2-TZVPD single points in PySCF, in four functionals in SMD water, and in ωB97M-V also in C-PCM and a vacuum, 7 runs (1 to 7 atoms): 9 to 105 s each on 4 vCPUs (AMD EPYC).", "a search of outer waters by a learned potential (OrbMol-v2, with a cheap continuum), 6 runs (37 to 43 atoms): 419 to 788 s each on 32 vCPUs (AMD EPYC, Intel Xeon).", "relaxation with outer waters by B3LYP-D4 in C-PCM water, in PySCF, 6 runs (37 to 43 atoms): 310 to 1,034 s each on 16 vCPUs (AMD EPYC, Intel Xeon).", "def2-TZVPD single points in PySCF, in three functionals in SMD water, 3 runs (40 to 43 atoms): 610 to 742 s each on 16 vCPUs (AMD EPYC, Intel Xeon).", "vibrations with outer waters by B3LYP-D4 in C-PCM water, in PySCF, 5 runs (37 to 41 atoms): 642 to 1,744 s each on 32 vCPUs (AMD EPYC).", "single point by B3LYP-D4 in C-PCM water, in PySCF (1 atoms): 11 s on 4 vCPUs (AMD EPYC).", "def2-TZVPD single points in PySCF, in three functionals in SMD water, 3 runs (37 atoms): 535 to 639 s each on 8 vCPUs (AMD EPYC, Intel Xeon)."]}